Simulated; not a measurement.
{"series": "the passivants of one O vacancy (at O153, a vacancy of O) in a stack of SiO₂ on strained Si₀.₇₅Ge₀.₂₅(001), by the passivant", "what_changes": "the passivant", "about": "These values are gathered from the members' own records, and the series may have further members that aren't given here. A pair of members is compared in the methods that have both. The methods disagree on it if two put it in opposite orders, each by more than any stated margin, and it's otherwise too close to tell if one is within that margin. Signs are counted likewise. A percentage is null where the mean size is within the margin. Agreement between methods doesn't show that they're right.", "quantities": [{"quantity": "the binding energy against the free atoms or radicals, in eV, with the Fermi level at mid-gap in Si₀.₇₅Ge₀.₂₅", "methods_and_checks": ["Plane-wave PAW DFT, with waves that fade out about a cutoff of 510 eV and end at 561, the one k-point (¼, ¼, ¼) and 0.01 eV of Gaussian smearing. The meta-GGA r²SCAN and the screened hybrid HSE06 each relaxed all the atoms, at a fixed lattice. The learned potential PET-MAD proposed the forms. Each defect is in its lowest held charge, and a group such as OH is whole unless a note says otherwise. A layer's band edges are calculated apart, in the same functional on a k-mesh, and lined up by the potential at its inner atoms. They are the bulk material's, and lack a thin layer's confinement, though a monolayer's are those of the lone sheet. A crystal's have r²SCAN's shift from spin–orbit coupling, which nothing else has, and a glass's lie in the tails of its bands. Against 10 measured activation energies of H₂'s reaction with dangling bonds and of the H's loss, with zero-point terms, HSE06 was 0.35 eV off on average (16% of their size). That missed our marks, but beat predicting no change between like cases. The others' mean misses were: HISS 0.36 eV (17%), r²SCAN 0.39 eV (18%). At the Si and Ge of a channel, its barriers counted from H₂ in the gas were on average 0.33 eV too low (21%), and its energies to free an H atom 0.48 eV too high (18%). Some of the measured barriers count from H₂ dissolved in the oxide, which could move that first error by 0.1 eV (6%) either way. Those are all in Si, SiGe, SiC or SiO₂, and no other material's, passivant's or step's energy was checked. r²SCAN's anharmonic X–H stretches were on average 2.6% from 12 measured ones, some of them on free surfaces. That failed our check, as it did no better between like cases than predicting no change. Against 10 measured levels of dangling bonds at Si and SiC under SiO₂, HSE06 was 0.58 eV off on average (28% of the gap). That failed our check, as it did no better between like cases than predicting no change. On Si its +1/0 levels were on average 0.31 eV too low (28%), and its 0/−1 levels 0.13 eV too high (12%). On SiC those of a C adatom over a second-layer C, which may not be the measured centre, were 2.01 eV too high (62%). Against 46 measured levels of main-group defects in bulk crystals, placed in the middle of such stacks' channels, HSE06 gave a value for 43, and was 0.13 eV off on average (7% of the gap). That missed our marks, but beat predicting no change between like cases. Against 24 measured levels of transition metals placed likewise, HSE06 was 0.18 eV off on average (13% of the gap). That passed our check. Against 9 measured levels in insulators, which are less surely assigned, HSE06 gave a value for 7, and was 0.54 eV off on average (8% of the insulator's calculated gap), mostly too low. That missed our marks, but beat predicting no change between like cases. Against 36 measured valence offsets at insulators, HSE06 was 0.73 eV off on average (36% of their size), mostly too low. That missed our marks, but beat predicting no change between like cases. HSE06's isotropic hyperfine couplings were a median of 22% from 9 measured ones. That missed our marks, but beat predicting no change between like cases. On SiO₂ on strained Si₀.₇₅Ge₀.₂₅(001): The disorder of so small a cell leaves a built-in field of about 0.5 V/nm in the film, in HSE06, which shifts its levels with depth. The alloy's order has two planes of pure Si and two of half Ge in turn, which a trend with depth will follow. The three planes beside interface 2 have no Ge."], "members": [{"member": "2 F", "HSE06": 11.06, "HISS": 11.6, "r²SCAN": 11.44}, {"member": "2 H", "HSE06": 5.76, "HISS": 6.14, "r²SCAN": 5.86}, {"member": "F", "note": "At mid-gap HSE06 has the charge 0 when bare, and +1 with the passivant. With the passivant: In charge −1 the atoms ended in different forms in HSE06 and r²SCAN, so part of their difference is one of structure.", "HSE06": 4.61, "HISS": 5.0, "r²SCAN": 4.72}, {"member": "H", "note": "With the passivant: In r²SCAN the search found a lower electronic state for charge −1, whose energy is given without a relaxation of its own.", "HSE06": 1.72, "HISS": 2.02, "r²SCAN": 1.81}, {"member": "NH", "HSE06": 6.82, "HISS": 7.13, "r²SCAN": 6.89}], "agreement": {"margin": 0.05, "all methods": {"on_each_member's_sign": {"agree": 5, "disagree": 0}, "on_each_pair's_order": {"agree": 10, "disagree": 0}}, "HISS against HSE06": {"on_each_member's_sign": {"agree": 5, "disagree": 0}, "on_each_pair's_order": {"agree": 10, "disagree": 0}, "mean_difference": 0.384, "mean_absolute_difference_as_percent_of_the_mean_size": 6.4, "mean_absolute_difference_in_changes_between_members_as_percent_of_their_mean_size": 2.7}, "r²SCAN against HSE06": {"on_each_member's_sign": {"agree": 5, "disagree": 0}, "on_each_pair's_order": {"agree": 10, "disagree": 0}, "mean_difference": 0.15, "mean_absolute_difference_as_percent_of_the_mean_size": 2.5, "mean_absolute_difference_in_changes_between_members_as_percent_of_their_mean_size": 3.1}}}, {"quantity": "the energy that passivation takes up, in eV, with atoms exchanged with their elements and the Fermi level at mid-gap in Si₀.₇₅Ge₀.₂₅", "methods_and_checks": ["Plane-wave PAW DFT, with waves that fade out about a cutoff of 510 eV and end at 561, the one k-point (¼, ¼, ¼) and 0.01 eV of Gaussian smearing. The meta-GGA r²SCAN and the screened hybrid HSE06 each relaxed all the atoms, at a fixed lattice. The learned potential PET-MAD proposed the forms. Each defect is in its lowest held charge, and a group such as OH is whole unless a note says otherwise. A layer's band edges are calculated apart, in the same functional on a k-mesh, and lined up by the potential at its inner atoms. They are the bulk material's, and lack a thin layer's confinement, though a monolayer's are those of the lone sheet. A crystal's have r²SCAN's shift from spin–orbit coupling, which nothing else has, and a glass's lie in the tails of its bands. Against 10 measured activation energies of H₂'s reaction with dangling bonds and of the H's loss, with zero-point terms, HSE06 was 0.35 eV off on average (16% of their size). That missed our marks, but beat predicting no change between like cases. The others' mean misses were: HISS 0.36 eV (17%), r²SCAN 0.39 eV (18%). At the Si and Ge of a channel, its barriers counted from H₂ in the gas were on average 0.33 eV too low (21%), and its energies to free an H atom 0.48 eV too high (18%). Some of the measured barriers count from H₂ dissolved in the oxide, which could move that first error by 0.1 eV (6%) either way. Those are all in Si, SiGe, SiC or SiO₂, and no other material's, passivant's or step's energy was checked. r²SCAN's anharmonic X–H stretches were on average 2.6% from 12 measured ones, some of them on free surfaces. That failed our check, as it did no better between like cases than predicting no change. Against 10 measured levels of dangling bonds at Si and SiC under SiO₂, HSE06 was 0.58 eV off on average (28% of the gap). That failed our check, as it did no better between like cases than predicting no change. On Si its +1/0 levels were on average 0.31 eV too low (28%), and its 0/−1 levels 0.13 eV too high (12%). On SiC those of a C adatom over a second-layer C, which may not be the measured centre, were 2.01 eV too high (62%). Against 46 measured levels of main-group defects in bulk crystals, placed in the middle of such stacks' channels, HSE06 gave a value for 43, and was 0.13 eV off on average (7% of the gap). That missed our marks, but beat predicting no change between like cases. Against 24 measured levels of transition metals placed likewise, HSE06 was 0.18 eV off on average (13% of the gap). That passed our check. Against 9 measured levels in insulators, which are less surely assigned, HSE06 gave a value for 7, and was 0.54 eV off on average (8% of the insulator's calculated gap), mostly too low. That missed our marks, but beat predicting no change between like cases. Against 36 measured valence offsets at insulators, HSE06 was 0.73 eV off on average (36% of their size), mostly too low. That missed our marks, but beat predicting no change between like cases. HSE06's isotropic hyperfine couplings were a median of 22% from 9 measured ones. That missed our marks, but beat predicting no change between like cases. On SiO₂ on strained Si₀.₇₅Ge₀.₂₅(001): The disorder of so small a cell leaves a built-in field of about 0.5 V/nm in the film, in HSE06, which shifts its levels with depth. The alloy's order has two planes of pure Si and two of half Ge in turn, which a trend with depth will follow. The three planes beside interface 2 have no Ge."], "members": [{"member": "2 F", "HSE06": -9.51, "HISS": -10.31, "r²SCAN": -9.73}, {"member": "2 H", "HSE06": -1.23, "HISS": -1.61, "r²SCAN": -1.19}, {"member": "F", "note": "At mid-gap HSE06 has the charge 0 when bare, and +1 with the passivant. With the passivant: In charge −1 the atoms ended in different forms in HSE06 and r²SCAN, so part of their difference is one of structure.", "HSE06": -3.83, "HISS": -4.35, "r²SCAN": -3.86}, {"member": "H", "note": "With the passivant: In r²SCAN the search found a lower electronic state for charge −1, whose energy is given without a relaxation of its own.", "HSE06": 0.55, "HISS": 0.24, "r²SCAN": 0.52}, {"member": "NH", "HSE06": -3.36, "HISS": -3.83, "r²SCAN": -3.44}], "agreement": {"margin": 0.05, "all methods": {"on_each_member's_sign": {"agree": 5, "disagree": 0}, "on_each_pair's_order": {"agree": 10, "disagree": 0}}, "HISS against HSE06": {"on_each_member's_sign": {"agree": 5, "disagree": 0}, "on_each_pair's_order": {"agree": 10, "disagree": 0}, "mean_difference": -0.496, "mean_absolute_difference_as_percent_of_the_mean_size": 13.4, "mean_absolute_difference_in_changes_between_members_as_percent_of_their_mean_size": 4.9}, "r²SCAN against HSE06": {"on_each_member's_sign": {"agree": 5, "disagree": 0}, "on_each_pair's_order": {"agree": 10, "disagree": 0}, "mean_difference": -0.064, "mean_absolute_difference_as_percent_of_the_mean_size": 2.2, "mean_absolute_difference_in_changes_between_members_as_percent_of_their_mean_size": 2.5}}}, {"quantity": "the level +1/0 with the passivant, in eV over the valence edge of Si₀.₇₅Ge₀.₂₅", "methods_and_checks": ["Plane-wave PAW DFT, with waves that fade out about a cutoff of 510 eV and end at 561, the one k-point (¼, ¼, ¼) and 0.01 eV of Gaussian smearing. The meta-GGA r²SCAN and the screened hybrid HSE06 each relaxed all the atoms, at a fixed lattice. The learned potential PET-MAD proposed the forms. Each defect is in its lowest held charge, and a group such as OH is whole unless a note says otherwise. A layer's band edges are calculated apart, in the same functional on a k-mesh, and lined up by the potential at its inner atoms. They are the bulk material's, and lack a thin layer's confinement, though a monolayer's are those of the lone sheet. A crystal's have r²SCAN's shift from spin–orbit coupling, which nothing else has, and a glass's lie in the tails of its bands. Against 10 measured activation energies of H₂'s reaction with dangling bonds and of the H's loss, with zero-point terms, HSE06 was 0.35 eV off on average (16% of their size). That missed our marks, but beat predicting no change between like cases. The others' mean misses were: HISS 0.36 eV (17%), r²SCAN 0.39 eV (18%). At the Si and Ge of a channel, its barriers counted from H₂ in the gas were on average 0.33 eV too low (21%), and its energies to free an H atom 0.48 eV too high (18%). Some of the measured barriers count from H₂ dissolved in the oxide, which could move that first error by 0.1 eV (6%) either way. Those are all in Si, SiGe, SiC or SiO₂, and no other material's, passivant's or step's energy was checked. r²SCAN's anharmonic X–H stretches were on average 2.6% from 12 measured ones, some of them on free surfaces. That failed our check, as it did no better between like cases than predicting no change. Against 10 measured levels of dangling bonds at Si and SiC under SiO₂, HSE06 was 0.58 eV off on average (28% of the gap). That failed our check, as it did no better between like cases than predicting no change. On Si its +1/0 levels were on average 0.31 eV too low (28%), and its 0/−1 levels 0.13 eV too high (12%). On SiC those of a C adatom over a second-layer C, which may not be the measured centre, were 2.01 eV too high (62%). Against 46 measured levels of main-group defects in bulk crystals, placed in the middle of such stacks' channels, HSE06 gave a value for 43, and was 0.13 eV off on average (7% of the gap). That missed our marks, but beat predicting no change between like cases. Against 24 measured levels of transition metals placed likewise, HSE06 was 0.18 eV off on average (13% of the gap). That passed our check. Against 9 measured levels in insulators, which are less surely assigned, HSE06 gave a value for 7, and was 0.54 eV off on average (8% of the insulator's calculated gap), mostly too low. That missed our marks, but beat predicting no change between like cases. Against 36 measured valence offsets at insulators, HSE06 was 0.73 eV off on average (36% of their size), mostly too low. That missed our marks, but beat predicting no change between like cases. HSE06's isotropic hyperfine couplings were a median of 22% from 9 measured ones. That missed our marks, but beat predicting no change between like cases. On SiO₂ on strained Si₀.₇₅Ge₀.₂₅(001): The disorder of so small a cell leaves a built-in field of about 0.5 V/nm in the film, in HSE06, which shifts its levels with depth. The alloy's order has two planes of pure Si and two of half Ge in turn, which a trend with depth will follow. The three planes beside interface 2 have no Ge."], "members": [{"member": "F", "note": "With the passivant: In charge −1 the atoms ended in different forms in HSE06 and r²SCAN, so part of their difference is one of structure.", "HSE06": 0.78, "HISS": 0.9, "TASK": 0.71, "r²SCAN": 0.48}, {"member": "H", "note": "With the passivant: In r²SCAN the search found a lower electronic state for charge −1, whose energy is given without a relaxation of its own.", "HISS": 0.5, "r²SCAN": 0.08}]}, {"quantity": "the level 0/−1 with the passivant, in eV over the valence edge of Si₀.₇₅Ge₀.₂₅", "methods_and_checks": ["Plane-wave PAW DFT, with waves that fade out about a cutoff of 510 eV and end at 561, the one k-point (¼, ¼, ¼) and 0.01 eV of Gaussian smearing. The meta-GGA r²SCAN and the screened hybrid HSE06 each relaxed all the atoms, at a fixed lattice. The learned potential PET-MAD proposed the forms. Each defect is in its lowest held charge, and a group such as OH is whole unless a note says otherwise. A layer's band edges are calculated apart, in the same functional on a k-mesh, and lined up by the potential at its inner atoms. They are the bulk material's, and lack a thin layer's confinement, though a monolayer's are those of the lone sheet. A crystal's have r²SCAN's shift from spin–orbit coupling, which nothing else has, and a glass's lie in the tails of its bands. Against 10 measured activation energies of H₂'s reaction with dangling bonds and of the H's loss, with zero-point terms, HSE06 was 0.35 eV off on average (16% of their size). That missed our marks, but beat predicting no change between like cases. The others' mean misses were: HISS 0.36 eV (17%), r²SCAN 0.39 eV (18%). At the Si and Ge of a channel, its barriers counted from H₂ in the gas were on average 0.33 eV too low (21%), and its energies to free an H atom 0.48 eV too high (18%). Some of the measured barriers count from H₂ dissolved in the oxide, which could move that first error by 0.1 eV (6%) either way. Those are all in Si, SiGe, SiC or SiO₂, and no other material's, passivant's or step's energy was checked. r²SCAN's anharmonic X–H stretches were on average 2.6% from 12 measured ones, some of them on free surfaces. That failed our check, as it did no better between like cases than predicting no change. Against 10 measured levels of dangling bonds at Si and SiC under SiO₂, HSE06 was 0.58 eV off on average (28% of the gap). That failed our check, as it did no better between like cases than predicting no change. On Si its +1/0 levels were on average 0.31 eV too low (28%), and its 0/−1 levels 0.13 eV too high (12%). On SiC those of a C adatom over a second-layer C, which may not be the measured centre, were 2.01 eV too high (62%). Against 46 measured levels of main-group defects in bulk crystals, placed in the middle of such stacks' channels, HSE06 gave a value for 43, and was 0.13 eV off on average (7% of the gap). That missed our marks, but beat predicting no change between like cases. Against 24 measured levels of transition metals placed likewise, HSE06 was 0.18 eV off on average (13% of the gap). That passed our check. Against 9 measured levels in insulators, which are less surely assigned, HSE06 gave a value for 7, and was 0.54 eV off on average (8% of the insulator's calculated gap), mostly too low. That missed our marks, but beat predicting no change between like cases. Against 36 measured valence offsets at insulators, HSE06 was 0.73 eV off on average (36% of their size), mostly too low. That missed our marks, but beat predicting no change between like cases. HSE06's isotropic hyperfine couplings were a median of 22% from 9 measured ones. That missed our marks, but beat predicting no change between like cases. On SiO₂ on strained Si₀.₇₅Ge₀.₂₅(001): The disorder of so small a cell leaves a built-in field of about 0.5 V/nm in the film, in HSE06, which shifts its levels with depth. The alloy's order has two planes of pure Si and two of half Ge in turn, which a trend with depth will follow. The three planes beside interface 2 have no Ge."], "members": [{"member": "F", "note": "With the passivant: In charge −1 the atoms ended in different forms in HSE06 and r²SCAN, so part of their difference is one of structure.", "r²SCAN": 0.87}, {"member": "H", "note": "With the passivant: In r²SCAN the search found a lower electronic state for charge −1, whose energy is given without a relaxation of its own.", "HSE06": 1.55, "HISS": 1.93, "TASK": 1.57, "r²SCAN": 1.22}]}]}